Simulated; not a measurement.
{"formula": "VOCl", "space_group": "Pmmn", "property": "relaxed structure and ground state", "method": {"name": "vdW-DF3-opt2", "program": "VASP 6.6.1", "in_general": "The crystal is relaxed with density functional theory in VASP, a plane-wave PAW code, using vdW-DF3-opt2, a nonlocal van der Waals functional, with spin. DFT starts from a learned potential's guess (PET-MAD or PET-OMat) where that lies near the starting structure, and from the starting structure too where the guess goes far. A few collinear magnetic orders are tried wherever a moment survives, and the relaxation keeps the starting symmetry unless such an order lowers it. All this is at 0 K, for perfectly ordered crystals, without zero-point energy, spin–orbit coupling or a Hubbard U. VASP gives the energies, forces and stresses, and our own optimiser moves the atoms and the cell, with the stress corrected for the finite cutoff.", "caveats": ["This functional's exchange is a GGA's, which makes a magnetic insulator's gap far too narrow, or closes it. In our test rev-vdW-DF2 gave NiCl₂ 1.0 eV, where HSE06 gave 4.2.", "The ground state's runs didn't search the filling of the open d or f shell, so a state of lower energy, perhaps with a gap, may have been missed."]}, "notes": ["This functional's exchange is a GGA's, which makes a magnetic insulator's gap far too narrow, or closes it. In our test rev-vdW-DF2 gave NiCl₂ 1.0 eV, where HSE06 gave 4.2."], "values": {"volume_Å3_per_atom": 15.3, "density_g_per_cm3": 3.7, "formation_energy_eV_per_atom": -1.995, "band_gap_eV": 0.0, "magnetic_order": "antiferromagnetic", "net_spin_moment_μB_per_formula_unit": 0.0, "largest_atomic_spin_moment_μB": 1.16}, "structure": {"origin_choice": 2, "cell": {"a": 3.198, "b": 3.857, "c": 7.443}, "sites": [["V", "2a", 0.25, 0.25, 0.0969], ["O", "2b", 0.25, 0.75, 0.0835], ["Cl", "2b", 0.25, 0.75, 0.6718]], "relaxed_in": "vdW-DF3-opt2", "starting_structure": "a measured one from the Crystallography Open Database", "before_relaxation": {"space_group": "Pmmn", "origin_choice": 2, "cell": {"a": 3.3, "b": 3.78, "c": 7.91}, "sites": [["V", "2a", 0.25, 0.25, 0.1148], ["O", "2b", 0.25, 0.75, 0.0458], ["Cl", "2b", 0.25, 0.75, 0.6721]]}}, "measured": ["Measured at an unlisted temperature: a = 3.300 Å, b = 3.780 Å and c = 7.910 Å (Haase and Brauer, Acta Crystallographica B 31, 2521, 1975; COD 2106692). The relaxed volume is 7.0% smaller. In the measured cell, the relaxed fractional coordinates put every atom within 0.30 Å of its measured place."], "notes_on_the_results": {"notes": ["Relaxed VOCl: space group Pmmn, 6 atoms in the primitive cell, 15.30 Å³ per atom, 3.70 g/cm³", "Neighbours: V has 4 O (2 at 1.93 and 2 at 2.09 Å) and 2 Cl at 2.35 Å [VO₄Cl₂ octahedron, angles 86 to 100°]. O has 4 V (2 at 1.93 and 2 at 2.09 Å). Cl has 2 V at 2.35 Å (86° apart). The shortest V–V distance is 2.89 Å.", "The strongest bonds, judged by their lengths, form layers, and the shortest contact between those is Cl–Cl at 3.58 Å.", "DFT ends in this structure both from the starting structure and from a learned potential's guess.", "Formation energy: −1.995 eV per atom, from bcc V (space group Im-3m), O₂ molecules and Cl₂ molecules.", "Magnetism: antiferromagnetic, with no net moment. Spins are opposed in half of the V–V pairs at 2.89 Å and in all at 3.20 Å. The spins form alternating (110) layers, 2.5 Å apart. The pairs that O bridges at over 140° are V–O–V at 3.86 Å (174°), all opposed. The moments within atomic spheres, whose radii are about 0.4 of each atom's shortest bond and so grow with it, are V ±1.16 μB.", "This is the lowest state found from 16 collinear starts. On one structure close to the final one, rougher runs with fewer k-points give the states these energies in meV per V, by the share of V–V pairs that are opposed: this order (half at 2.93 Å, all at 3.22 Å, all at 3.84 Å, none at 6.45 Å and half at 6.49 Å), −108; half at 2.93 Å, all at 3.22 Å, none at 3.84 Å, none at 6.45 Å and half at 6.49 Å, −101; all at 2.93 Å, none at 3.22 Å, none at 3.84 Å, none at 6.45 Å and all at 6.49 Å, −95; 3/4 at 2.93 Å, half at 3.22 Å, half at 3.84 Å, all at 6.45 Å and 1/4 at 6.49 Å, −92; parallel, 0. With each relaxed and with the full k-points, this state lies 45 meV per V below parallel spins. The list leaves out further states, from −63 up.", "This order strains the crystal by up to 0.7%, which is averaged out in the structure above.", "Band gap (vdW-DF3-opt2): none, as the valence and conduction bands overlap, by at least 0.11 eV. The density of states at the Fermi level, averaged over about 0.1 eV, is 0.21 per eV per atom."]}, "run_times": {"this_calculation": ["VASP, vdW-DF3-opt2 single point, 22 runs (light settings): from 28 s (6 atoms, 48 k-points, spin-polarised) to 4.7 min (12 atoms, 84 k-points, spin-polarised) on 16 vCPUs, summing to 39 min.", "VASP, vdW-DF3-opt2 single point, 2 runs (24 atoms, spin-polarised, light settings): 3.2 min (54 k-points) and 4.2 min (32 k-points) on 32 vCPUs (AMD EPYC).", "The learned potential PET-OMat, finite-difference Hessian to precondition DFT's relaxation, 14 runs: from 9 s (6 atoms) to 16 s (12 atoms) on 4 vCPUs, summing to 2.6 min.", "VASP, vdW-DF3-opt2 relaxation, 12 runs (spin-polarised): from 2.1 min (6 atoms, 80 k-points, 4 steps) to 51 min (12 atoms, 256 k-points, 12 steps) on 16 vCPUs, summing to 3.6 h.", "VASP, vdW-DF3-opt2 relaxation, 2 runs (24 atoms, spin-polarised): 47 min (128 k-points, 4 steps) and 54 min (56 k-points, 9 steps) on 32 vCPUs (AMD EPYC).", "VASP, vdW-DF3-opt2 single point with band energies (12 atoms, 240 k-points, bands at 930 k-points, spin-polarised): 53 min on 16 vCPUs (Intel Xeon).", "Together these used 141 vCPU-hours."]}}